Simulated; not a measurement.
{"formula": "Rb3GdBr2Cl4", "space_group": "C2", "property": "refractive index and optical absorption", "method": {"name": "r²SCAN+rVV10 by independent particles, moved to HSE06's gap, without excitons, local fields, phonons or spin–orbit coupling", "program": "dft", "known_error": "We have no test on magnets, and in our tests on 54 other crystals with direct gaps over 1.2 eV, it missed the refractive index measured below the gap by 3% on average."}, "notes": ["In a magnet one shift for all transitions is crude, and those within an ion's own shell, which colour many such crystals, are missing. r²SCAN+rVV10 misplaces the f levels of Gd, so the transitions from or to them are unreliable.", "The onsets rest on HSE06's gap, which is too narrow in such halides, and leave out excitons, which lower a real edge and so take back part of that error. In our tests on five, that gap lay from 1.5 eV under the measured edge of absorption to 0.3 above it.", "Coordinates of k are in the reciprocal axes of the conventional cell.", "The remaining notes are on the crystal's structure and ground state.", "The gap of a halide in r²SCAN+rVV10 is typically 25 to 35% too narrow, by our tests.", "r²SCAN+rVV10 can choose the wrong magnetic order, or give one to a crystal that really has none."], "caution": "The crystal's structure or ground state is in some doubt; see the notes after the results.", "structure": {"cell": {"a": 8.199, "b": 13.464, "c": 7.87, "beta": 114.17}, "sites": [["Rb", "2a", 0, 0, 0], ["Rb", "2a", 0, 0.3142, 0], ["Rb", "2b", 0, 0.84, 0.5], ["Gd", "2a", 0, 0.6474, 0], ["Br", "4c", 0.2301, 0.797, 0.2327], ["Cl", "4c", 0.1836, 0.657, 0.7873], ["Cl", "4c", 0.2264, 0.5064, 0.2056]], "relaxed_in": "r²SCAN+rVV10", "starting_structure": "a calculated one, made by putting other elements into a structure from the Materials Project or the Crystallography Open Database and relaxing it with the learned potential PET-OMat"}, "values": {"refractive_index_at_long_wavelengths": 1.54, "electronic_permittivity": 2.36, "refractive_index_at_589_nm": 1.55, "refractive_index_at_589_nm_by_polarisation": {"at 12° from c": 1.54, "at 12° from a": 1.56, "along b": 1.56}, "birefringence_at_long_wavelengths": 0.013, "birefringence_at_589_nm": 0.014, "abbe_number": 50, "onset_of_direct_absorption_at_1_per_μm_eV": 5.9, "onset_above_band_gap_eV": 0.06, "onset_of_direct_absorption_at_10_per_μm_eV": 7.38, "direct_absorption_at_589_nm_per_μm": 0, "efficiency_of_an_ideal_solar_cell_0.5_μm_thick_by_direct_absorption_percent": 0.0}, "ground_state": {"method": "r²SCAN+rVV10", "program": "dft", "energy_above_hull_meV_per_atom": 83, "magnetic_order": "ferromagnetic", "kind_of_order_is_decided_in_this_method": false}, "notes_on_the_results": {"notes": ["Every transition is moved up by 1.90 eV, which makes the least direct gap 5.84 eV, as in HSE06. That is also its band gap.", "The transition across r²SCAN+rVV10's least direct gap, at the zone-boundary point k = (0, 1, 0), is forbidden or nearly so: its Kane energy 2|p|²/m is under 0.01 eV. The first transition at that point whose mean Kane energy is 1 eV or more lies 1.58 eV higher.", "Some polarisation reaches 1 per μm at 5.89 eV, and at 6.13 eV all of them do, a spread of 0.24 eV. The first polarisation lies at 54° from a and the last at 28° from a, 82° apart.", "Up to 13 eV, the mean ε₂, smoothed by 0.1 eV, has peaks of 2.2 at 8.0 eV, 2.1 at 8.8 eV and 3.1 at 10.4 eV.", "The remaining notes are on the crystal's structure and ground state.", "The magnetic order is undecided, since the lowest states are too close to rank with confidence. The spins lie 7.9 Å or more apart and hardly couple, so they would be paramagnetic at all but the lowest temperatures."]}, "run_times": {"this_property": ["HSE06 single point with band energies (10 atoms, 20 k-points, bands at 5 k-points, spin-polarised): 44 s on 16 vCPUs (AMD EPYC).", "r²SCAN+rVV10 single point with independent-particle optics (10 atoms, 180 k-points, 126 bands, k·p interpolation between the k-points, spin-polarised): 40 s on 16 vCPUs (AMD EPYC).", "r²SCAN+rVV10 single point with independent-particle optics (10 atoms, 180 k-points, 1 k-point for the optics, 43 empty bands, spin-polarised): 54 s on 16 vCPUs (AMD EPYC).", "Together these used 37 vCPU-minutes."]}}